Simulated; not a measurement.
{"film": "amorphous InGaZnO₄ of low density (4.75 g/cm³)", "defect": "an oxygen vacancy", "method": "Plane-wave PAW DFT in VASP 6.6.1, with the potentials In_d, Ga_d_GW, Zn, O and H, at 450 eV, in a periodic amorphous cell of about 72 metal atoms, made self-consistent at the one k-point (¼, ¼, ¼). Each run begins with a rough one in PBEsol, which in a charged cell gives a BRMIX warning, as it starts from neutral atoms. Every run is a single point at a structure that r²SCAN relaxed in our DFT code, in a cell that a learned potential had quenched. A defect's structure is a minimum from a search about one site. It needn't be the lowest there, nor its charge the stable one. The cell has one defect for about 100 O, and a uniform background cancels any charge. Its O are matched to the perfect film's by the least movement, which also names any vacant site, and a distance from the defect is from the nearest of that site and its H. The O K edge is the absorption of X-rays by one O's 1s electron, in the dipole approximation, as the mean of three polarisations. The cell is made self-consistent, without spin, with a whole 1s electron or half of one taken from that O and from the cell, in the meta-GGA r²SCAN or LAK. With that density held, the empty levels are found at four special k-points. A line's energy is its level, plus the cost in total energy of the whole hole in the same functional, plus one constant for each method, which puts crystalline ZnO's highest peak at 537.6 eV, the median of seven published spectra, which span 1.1 eV. Lines are Gaussians, 1 eV wide at half height, and there are no vibrations or excitations of a second electron. Everything is for 528 to 548 eV. The edge is where the cross-section first reaches 0.25 Mb, the mean energy is weighted by it, and a peak is a maximum that stands out by 3% of the highest. An initial-state shift is the depth of r²SCAN's 1s level with no hole, less the mean in the perfect cell. For that, the levels of the half of the atoms that lie furthest from the defect are aligned with the perfect cell's. The O is the hydroxyl's, or at a vacancy the one within 4 Å whose level the vacancy changes most, up or down. It's compared with the O at the same site of the perfect film. A film's spectrum would be the mean over all its O. In, Ga and Zn count as bonded to O within 2.65, 2.35 and 2.5 Å, and to H within 2.45, 2.2 and 2.25, and H to O within 1.3.", "film's_making": "The film is modelled by 8 cubic, periodic and stoichiometric cells of 168 atoms, with no surface and no hydrogen of their own. A learned potential cooled each from a melt, at 10 K/ps from 1,900 to 700 K, in a swollen box that it then released, which left it less dense, with wider voids. r²SCAN relaxed the cells to zero pressure, though a cube keeps a shear stress of about 1 GPa, and aged them: it put a vacancy (neutral, and +2) or a proton at each O, or a hydride beside each metal atom, relaxed, undid that and relaxed again, and kept any form that was over 0.04 eV lower with no O–O or metal–metal bond. A wider search can still find lower ones. A sputtered or ALD film isn't made so, and its structure may differ.", "known_errors": "At three sites in r²SCAN with a whole hole, a 3×3×3 mesh in place of the four k-points changed the cross-section by 1% on average, and moved the edge and peaks by at most 0.1 eV, though a faint peak can come or go. No larger cell was tried, and no second code has repeated a spectrum.", "lab_check": "Six measured peaks of crystalline β-Ga₂O₃, In₂O₃ and Mg(OH)₂ were compared with our nearest ones. On the scale that we had fixed beforehand, from the highest peaks of ZnO and MgO, r²SCAN's with a whole hole were 1.0 eV off on average, or 30% of the peaks' spacing, which misses our bar of 15%. That matched different peaks of MgO, so after seeing the spectra we set the scale here on ZnO alone. On it the miss is 0.5 eV (15%) with a whole hole in either functional, which is no fresh test. Half a hole does as well on the oxides, but gives no separate first peak in the hydroxide. The heights weren't checked, and we found no measured spectrum of a film like these or of a defect.", "series": "O K edges: oxygen vacancies in amorphous InGaZnO₄ of low density (4.75 g/cm³)", "cell": {"name": "cell 1, site 143", "atoms_with_no_defect": "In24 Ga24 Zn24 O96", "side_Å": 13.92, "film's_density_g/cm³": 4.75}, "charge": "0", "metals_about_the_vacant_site_in_the_perfect_film": "In3", "atoms_within_4_Å_of_the_defect_or_described_below,_by_their_numbers_in_this_cell,_xyz_in_Å": "the vacant site: 0.00 0.00 0.00; In 14: -0.12 0.98 -1.59; In 22: -0.94 1.17 1.25; O 161: -2.12 -0.53 1.25; O 98: -1.87 -1.09 -1.98; In 19: -2.26 -2.03 -0.11; O 137: 0.53 -0.53 -2.95; O 132: 1.57 2.30 -1.60; Zn 62: 2.86 1.64 -0.44; O 124: 0.41 2.95 1.81; O 82: -2.33 2.58 0.41; O 72: -0.86 -3.40 -0.93; In 7: -0.40 -2.39 -2.72; O 121: -1.48 2.54 -2.28; O 123: 3.15 1.61 1.41; O 101: 3.23 -1.79 -1.37; O 105: -1.60 1.64 3.28", "O": "atom 121", "is": "the most changed O within 4 Å", "neighbours_(and_how_many_O_each_metal_has)": "Ga at 1.83 Å (4 O), Zn at 1.98 Å (4 O), In at 2.18 Å (3 O)", "from_the_defect_Å": 3.72, "in_the_perfect_film": "Ga at 1.85 Å (4 O), Zn at 2.00 Å (4 O), In at 2.11 Å (5 O)", "moved_from_there_Å": 0.15, "initial-state_shift_in_r²SCAN_eV": -0.35, "of_which_the_change_from_the_perfect_film_eV": -0.26, "absorption_in_the_perfect_film": {"cross-section_in_Mb_at_every_0.5_eV_from_528_eV": {"r²SCAN, whole hole": "0.00 0.00 0.00 0.00 0.01 0.05 0.15 0.26 0.41 0.64 0.82 1.00 1.06 0.89 0.77 0.67 0.62 0.67 0.68 0.63 0.58 0.61 0.65 0.57 0.51 0.50 0.48 0.46 0.45 0.45 0.45 0.41 0.39 0.35 0.33 0.36 0.37 0.37 0.36 0.36 0.38", "r²SCAN, half a hole": "0.00 0.00 0.00 0.00 0.02 0.08 0.16 0.24 0.36 0.51 0.67 0.96 1.13 1.06 0.96 0.78 0.72 0.79 0.82 0.77 0.72 0.79 0.80 0.71 0.68 0.64 0.62 0.58 0.57 0.57 0.52 0.50 0.46 0.43 0.44 0.44 0.41 0.40 0.40 0.40 0.42", "LAK, whole hole": "0.00 0.00 0.00 0.00 0.01 0.08 0.17 0.26 0.42 0.65 0.82 1.02 1.06 0.89 0.77 0.65 0.61 0.65 0.63 0.56 0.53 0.57 0.61 0.55 0.51 0.49 0.47 0.45 0.44 0.44 0.43 0.40 0.38 0.34 0.33 0.36 0.37 0.36 0.35 0.35 0.37"}, "peaks_in_eV_(and_Mb)": {"r²SCAN, whole hole": "533.8 (1.08), 536.8 (0.69), 538.9 (0.65)", "r²SCAN, half a hole": "534.0 (1.13), 536.9 (0.82), 538.7 (0.81)", "LAK, whole hole": "533.8 (1.08), 536.6 (0.66), 538.9 (0.61)"}, "edge_eV": {"r²SCAN, whole hole": 531.47, "r²SCAN, half a hole": 531.56, "LAK, whole hole": 531.47}, "mean_energy_eV": {"r²SCAN, whole hole": 538.41, "r²SCAN, half a hole": 538.68, "LAK, whole hole": 538.35}}, "absorption_with_the_defect": {"cross-section_in_Mb_at_every_0.5_eV_from_528_eV": {"r²SCAN, whole hole": "0.00 0.00 0.00 0.00 0.01 0.05 0.15 0.31 0.46 0.52 0.71 0.91 0.95 0.93 0.86 0.74 0.74 0.78 0.70 0.61 0.60 0.60 0.58 0.53 0.51 0.46 0.44 0.45 0.46 0.50 0.48 0.43 0.38 0.34 0.31 0.31 0.30 0.30 0.31 0.34 0.37", "r²SCAN, half a hole": "0.00 0.00 0.00 0.01 0.04 0.10 0.19 0.34 0.41 0.45 0.63 0.81 0.91 1.04 1.01 0.94 0.99 0.90 0.80 0.75 0.73 0.76 0.74 0.71 0.65 0.59 0.57 0.57 0.61 0.60 0.55 0.51 0.46 0.42 0.40 0.36 0.34 0.34 0.36 0.39 0.41", "LAK, whole hole": "0.00 0.00 0.00 0.00 0.01 0.06 0.17 0.33 0.45 0.52 0.73 0.94 0.96 0.92 0.84 0.72 0.73 0.72 0.62 0.57 0.55 0.56 0.55 0.52 0.49 0.44 0.43 0.44 0.45 0.49 0.46 0.41 0.36 0.32 0.32 0.31 0.30 0.30 0.32 0.34 0.36"}, "peaks_in_eV_(and_Mb)": {"r²SCAN, whole hole": "533.9 (0.95), 536.4 (0.78), 542.6 (0.50)", "r²SCAN, half a hole": "534.7 (1.05), 536.0 (0.99), 538.6 (0.76), 542.2 (0.61)", "LAK, whole hole": "533.8 (0.97), 542.6 (0.49)"}, "edge_eV": {"r²SCAN, whole hole": 531.32, "r²SCAN, half a hole": 531.2, "LAK, whole hole": 531.27}, "mean_energy_eV": {"r²SCAN, whole hole": 538.31, "r²SCAN, half a hole": 538.55, "LAK, whole hole": 538.27}}, "change_from_the_perfect_film_eV": {"edge": {"r²SCAN, whole hole": -0.16, "r²SCAN, half a hole": -0.36, "LAK, whole hole": -0.2}, "mean energy": {"r²SCAN, whole hole": -0.1, "r²SCAN, half a hole": -0.14, "LAK, whole hole": -0.08}}, "run_times": ["r²SCAN ground state, with core levels and field gradients, in VASP, 2 runs (167 to 168 atoms): 533 to 685 s each on 16 vCPUs (AMD EPYC, Intel Xeon).", "r²SCAN single point with a core hole, and its absorption at that density, in VASP, 2 runs (167 to 168 atoms): 2,240 to 2,491 s each on 16 vCPUs (AMD EPYC, Intel Xeon).", "r²SCAN single point with half a core hole, and its absorption at that density, in VASP, 2 runs (167 to 168 atoms): 2,117 to 2,405 s each on 16 vCPUs (Intel Xeon).", "LAK single point with a core hole, and its absorption at that density, in VASP, 2 runs (167 to 168 atoms): 2,006 to 3,508 s each on 16 vCPUs (AMD EPYC, Intel Xeon).", "LAK ground state, with core levels and field gradients, in VASP, 2 runs (167 to 168 atoms): 788 to 886 s each on 16 vCPUs (AMD EPYC, Intel Xeon)."]}